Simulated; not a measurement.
{"series": "Ca through openings in graphene", "what_changes": "the opening", "about": "These values are gathered from the members' own records, and the series may have further members that aren't given here. A pair of members is compared in the methods that have both. The methods disagree on it if two put it in opposite orders, each by more than any stated margin, and it's otherwise too close to tell if one is within that margin. Signs are counted likewise. A percentage is null where the mean size is within the margin. Agreement between methods doesn't show that they're right.", "quantities": [{"quantity": "the barrier for one neutral atom to pass through, from where it lands on the upper face (0 where it falls into the opening; a low one can hide a deep trap, as it leaves out the energy to get away), in eV"}, {"quantity": "the atom's binding energy in the deepest minimum that was found at the opening with the sheet's atoms in their places, from the free atom (positive where it binds), in eV", "methods_and_checks": ["Plane-wave PAW DFT in our DFT code, on a neutral, free-standing sheet. r²SCAN+rVV10 (in TaS₂ and NbS₂, rev-vdW-DF2) relaxed the minima and paths, which the learned potential PET-MAD-S 1.6 proposed, and the other functionals are single points at its structures. The barriers are unchecked, as we found no measured one for a metal's passage through a known opening. Against related measurements, mostly on supported sheets or bulk crystals, r²SCAN+rVV10 missed two of our marks. Taking a top under the free atom's energy plus 0.3 eV as passable, it gave 4 of 5 reported outcomes (3 of them inferred with DFT's help), but not the only one that was blocked, Au at bilayer silica. For K on graphene it gave a binding 46% (0.46 eV) stronger, and a height just over 7% lower, than those on graphite, against marks of 25% and 7%. It met our marks on 6 bond lengths in graphene's holes (1.2% off on average; 4 are EXAFS fits of N-doped carbon powders) and on adatoms' sites and magnetism (5 of 6 right, but not Co's site). The search can miss a lower path or minimum. A second one, with other random starts and twice the effort, moved 5 of 58 random cases' barriers by over 0.1 eV: one down by 0.4 eV (53%), and four up by 8 to 14%. Another learned potential led DFT to a barrier over 0.1 eV lower in 2 of 27 (by 4 to 5%), and to such a deeper minimum in 1 of 28 (by 7% of its binding). Cells about twice as large moved 10 barriers by 0.05 eV on average (1.5% of their mean, but 45% of the smallest), and their binding energies by up to 7%, though the cases that depend most on the k-mesh weren't among them. In 4 cases VASP, on the same structures, differed by up to 0.02 eV in the barrier (at most 8%) and up to 0.13 eV in the binding energy (29% of that one)."], "members": [{"member": "a 21.8° tilt boundary of pentagons and heptagons", "r²SCAN+rVV10": 2.1, "HSE06+rVV10": 1.78, "rev-vdW-DF2": 1.69, "RPBE": 1.14}, {"member": "a Stone–Wales defect", "r²SCAN+rVV10": 2.33, "HSE06+rVV10": 2.03, "RPBE": 1.44}, {"member": "no defect", "note": "The finer k-mesh moved r²SCAN+rVV10's binding energy from 1.00 to 1.19 eV, so it probably depends on the cell's size too.", "r²SCAN+rVV10": 1.19, "HSE06+rVV10": 0.9, "rev-vdW-DF2": 0.91, "RPBE": 0.36}, {"member": "a single C vacancy", "r²SCAN+rVV10": 3.66, "HSE06+rVV10": 3.52, "rev-vdW-DF2": 3.58, "RPBE": 3.15}, {"member": "a single C vacancy whose 3 rim atoms are replaced by N", "r²SCAN+rVV10": 5.23, "HSE06+rVV10": 4.92, "rev-vdW-DF2": 4.83, "RPBE": 4.14}, {"member": "a divacancy", "r²SCAN+rVV10": 3.34, "HSE06+rVV10": 3.12, "rev-vdW-DF2": 2.86, "RPBE": 2.31}, {"member": "a divacancy rebuilt as three pentagons and three heptagons", "r²SCAN+rVV10": 3.37, "HSE06+rVV10": 3.23, "rev-vdW-DF2": 2.85, "RPBE": 2.29}, {"member": "a divacancy whose 4 rim atoms are replaced by N", "r²SCAN+rVV10": 6.6, "HSE06+rVV10": 6.24, "rev-vdW-DF2": 6.11, "RPBE": 5.32}, {"member": "a divacancy whose 4 rim atoms are replaced by N and O in turn", "r²SCAN+rVV10": 4.38, "HSE06+rVV10": 4.05, "rev-vdW-DF2": 3.88, "RPBE": 3.08}, {"member": "a divacancy whose 4 rim atoms are replaced by O", "note": "In its deepest minimum the guest has opened a bond of the sheet, and pushed one O 1.8 Å from its site. That minimum still counts, as each atom keeps at least half of its bonds.", "r²SCAN+rVV10": 3.06, "HSE06+rVV10": 2.53, "rev-vdW-DF2": 2.6, "RPBE": 2.01}, {"member": "a divacancy whose 4 rim atoms each carry one H", "r²SCAN+rVV10": 1.66, "HSE06+rVV10": 1.33, "rev-vdW-DF2": 1.31, "RPBE": 0.76}, {"member": "a trivacancy", "r²SCAN+rVV10": 4.79, "HSE06+rVV10": 4.62, "rev-vdW-DF2": 4.43, "RPBE": 3.79}, {"member": "a four-atom hole (one C and its three neighbours)", "r²SCAN+rVV10": 4.36, "HSE06+rVV10": 4.14, "rev-vdW-DF2": 3.71, "RPBE": 3.09}, {"member": "a four-atom hole (one C and its three neighbours) whose 6 rim atoms each carry one H", "r²SCAN+rVV10": 2.52, "HSE06+rVV10": 2.19, "rev-vdW-DF2": 2.25, "RPBE": 1.71}, {"member": "a six-atom hole (one ring)", "r²SCAN+rVV10": 6.64, "HSE06+rVV10": 6.49, "rev-vdW-DF2": 7.08, "RPBE": 6.49}, {"member": "a six-atom hole (one ring) whose 6 rim atoms are replaced by N", "r²SCAN+rVV10": 7.5, "HSE06+rVV10": 6.91, "rev-vdW-DF2": 7.04, "RPBE": 6.49}, {"member": "a six-atom hole (one ring) whose 6 rim atoms are replaced by O", "r²SCAN+rVV10": 2.17, "HSE06+rVV10": 1.65, "rev-vdW-DF2": 1.88, "RPBE": 1.27}, {"member": "a six-atom hole (one ring) whose 6 rim atoms each carry one F", "note": "In r²SCAN+rVV10 a minimum with an atom of the sheet out of its place lies 2.44 eV deeper.", "r²SCAN+rVV10": 2.27, "HSE06+rVV10": 1.59, "rev-vdW-DF2": 1.84, "RPBE": 1.0}, {"member": "a six-atom hole (one ring) whose 6 rim atoms each carry one H", "r²SCAN+rVV10": 1.23, "HSE06+rVV10": 0.92, "rev-vdW-DF2": 1.06, "RPBE": 0.55}]}]}